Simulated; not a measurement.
{"material": "In₀.₁₈₇₅Ga₀.₈₁₂₅N/Al₀.₅₆₂₅Ga₀.₄₃₇₅N on GaN(0001)", "family": "junctions of wurtzite nitrides and oxides", "design": {"substrate": "GaN", "face": "0001", "first": "In0.1875Ga0.8125N", "second": "Al0.5625Ga0.4375N"}, "junction": "In₀.₁₈₇₅Ga₀.₈₁₂₅N/Al₀.₅₆₂₅Ga₀.₄₃₇₅N on GaN(0001)", "substrate": "GaN", "face": "0001", "method": "VASP 6.6.1, with our DFT code for larger cells. Each layer is strained to the substrate's lattice and relaxed in r²SCAN+rVV10. Its band edges are HSE06's, plus the shift that spin–orbit coupling gives the valence edge in r²SCAN. In the first layer, the runs without and with the coupling were repeated with a tighter solver, and the shift is from those. A superlattice of the two, relaxed in r²SCAN, lines them up. An alloy's conduction edge is the centre of its lowest unfolded valley. For the first layer, our DFT code then relaxed the small cell and several random ones of 256 atoms in r²SCAN+rVV10, under the same strain, and calculated their levels in HSE06. The random cells' mean edges take the place of the small cell's. They are lined up with that cell by the mean potential at their atoms. The two programs' energies are matched at the small cell's highest filled and lowest empty levels, and our DFT code's unfolded weights are scaled to match VASP's in the small cell. The superlattice, the spin–orbit shift and the structures that are shown are the small cell's.", "check_against_measurements": {"summary": "Against ten measured wurtzite junctions, all with GaN or ZnO as one side, changes in the barrier for holes were worse than predicting none. That comes from ScAlN on GaN, which missed a second-hand value (Jin et al., 2020, as quoted by Lonergan et al., 2026) by 0.79 eV. Our DFT code gives the same barrier within 0.01, and the cause is unchecked. Scandium was left out of these rules after that was seen. The other nine missed by 0.07 on average, where their measured barriers average only 0.11 and none is over 0.25, so they miss the bar too. Of four barriers for electrons, two came out at about half the measured value, and one at over twice it. Larger barriers are unchecked, and the gaps weren't scored.", "properties": {"barrier for electrons": {"bar": "missed, with only four measured junctions against the six needed, which were 0.18 eV off on barriers that average 0.33", "least_change_taken_as_resolved": "0.35 eV"}, "barrier for holes": {"bar": "missed, with an error in a change of 0.25 eV, or 0.09 without one junction with scandium, where predicting no change has 0.17 and the bar is half of that", "least_change_taken_as_resolved": "0.35 eV"}}, "failed": {"barrier for holes, counting one junction with scandium, which was then left out of the family": "an error in a change of 0.25 eV, against a bar of 0.09 and 0.17 for predicting no change"}}, "limits": "The atoms are at rest and the interfaces abrupt. Each layer is taken as coherent and uniform, whether or not it could be grown so. This method's gaps are mostly too small, by up to about 0.3 eV in cubic III–V compounds, 0.5 in cubic II–VI ones and 0.9 in ZnO, so it can close a narrow gap that is really open. On this polar face the layers' polarisation gives them fields. The barriers are the steps at the interfaces, without those. In the first layer, the small cell lines indium up in a chain, which tends to lift and split its top valence levels. That is why the edges are from larger cells. The splitting and the structures that are shown, the superlattice's too, have the chain, and aren't the random alloy's. The random cells' standard errors are only from the scatter between them, and their edges aren't known to have converged with their size. The alloy of the second layer has only its small cell. An alloy's small cell can split its top valence bands without any strain, which lifts its valence edge. The small cell also mixes the valleys, so the conduction edge can lie 0.3 eV or more above the cell's lowest level, and is then uncertain by about 0.1. The line-up is the mean over two cuts of the alloy's cell, of which the first is shown. The check against measurements was made without the larger cells or the tighter solver, so it doesn't test those steps.", "definition": "A barrier is the step in energy that a carrier meets in passing from the first layer into the second, as the mean of the superlattice's two interfaces. For electrons it is the second layer's conduction edge less the first's, and for holes the first layer's valence edge less the second's.", "barriers_eV": {"HSE06": {"electrons": 1.193, "holes": 0.508}, "HSE06 with spin–orbit coupling": {"electrons": 1.193, "holes": 0.507}}, "alignment_as_calculated": "of type I, with both carriers in the first layer", "fields_along_0001_in_the_superlattices_layers_MV_per_cm": [-4.4, 5.3], "first_layer": {"material": "In0.1875Ga0.8125N", "cell": "one special quasirandom structure of 32 atoms, and 6 random cells of 256 for its edges", "unstrained_a_by_Vegards_law_A": 3.25, "mean_strain_in_plane_percent": -2.09, "strain_along_growth_axis_percent": 1.33, "mean_tensile_stress_in_plane_GPa": -8.6, "mean_bond_lengths_A": {"Ga–N": 1.942, "In–N": 2.092}, "band_gap_eV": {"HSE06": 2.516, "HSE06 with spin–orbit coupling": 2.517}, "standard_errors_of_the_random_cells_mean_eV": {"valence_edge": 0.007, "conduction_edge": 0.005, "gap": 0.012}, "small_cells_HSE06_valleys_above_its_own_conduction_edge_eV": {"Γ": [0.0], "U": [2.42, 2.39, 2.42], "K": [3.28], "M": [3.66, 3.71, 3.66]}, "small_cells_r2SCAN_splitting_of_top_two_valence_bands_by_strain_and_its_low_symmetry_eV": 0.085, "small_cells_own_highest_level_above_the_valence_edge_eV": 0.098, "structure_before_relaxing": {"cell_A": [[6.364, 0.0, 0.0], [-3.182, 5.511, 0.0], [0.0, 0.0, 10.697]], "symbols": ["In", "N", "Ga", "N", "Ga", "N", "Ga", "N", "Ga", "N", "Ga", "N", "Ga", "N", "Ga", "N", "In", "N", "Ga", "N", "Ga", "N", "Ga", "N", "Ga", "N", "In", "N", "Ga", "N", "Ga", "N"], "positions_A": [[0.0, 1.837, 1.337], [0.0, 1.837, 3.343], [1.591, 0.919, 4.011], [1.591, 0.919, 0.669], [0.0, 1.837, 6.686], [0.0, 1.837, 8.691], [1.591, 0.919, 9.36], [1.591, 0.919, 6.017], [-1.591, 4.593, 1.337], [-1.591, 4.593, 3.343], [0.0, 3.674, 4.011], [0.0, 3.674, 0.669], [-1.591, 4.593, 6.686], [-1.591, 4.593, 8.691], [0.0, 3.674, 9.36], [0.0, 3.674, 6.017], [3.182, 1.837, 1.337], [3.182, 1.837, 3.343], [4.773, 0.919, 4.011], [4.773, 0.919, 0.669], [3.182, 1.837, 6.686], [3.182, 1.837, 8.691], [4.773, 0.919, 9.36], [4.773, 0.919, 6.017], [1.591, 4.593, 1.337], [1.591, 4.593, 3.343], [3.182, 3.674, 4.011], [3.182, 3.674, 0.669], [1.591, 4.593, 6.686], [1.591, 4.593, 8.691], [3.182, 3.674, 9.36], [3.182, 3.674, 6.017]]}, "structure_after_relaxing": {"cell_A": [[6.364, 0.0, 0.0], [-3.182, 5.511, 0.0], [0.0, 0.0, 10.703]], "symbols": ["In", "N", "Ga", "N", "Ga", "N", "Ga", "N", "Ga", "N", "Ga", "N", "Ga", "N", "Ga", "N", "In", "N", "Ga", "N", "Ga", "N", "Ga", "N", "Ga", "N", "In", "N", "Ga", "N", "Ga", "N"], "positions_A": [[0.0, 1.831, 1.398], [0.0, 1.836, 3.53], [1.601, 0.894, 4.103], [1.576, 0.82, 0.508], [0.0, 1.843, 6.684], [0.0, 1.848, 8.648], [1.583, 0.909, 9.303], [1.594, 0.901, 6.061], [-1.578, 4.608, 1.277], [-1.497, 4.659, 3.253], [-0.0, 3.713, 4.037], [0.0, 3.76, 0.583], [-1.575, 4.587, 6.746], [-1.583, 4.582, 8.679], [-0.0, 3.677, 9.344], [-0.0, 3.688, 6.012], [3.182, 1.819, 1.348], [3.182, 1.734, 3.46], [4.763, 0.894, 4.103], [4.788, 0.82, 0.508], [3.182, 1.821, 6.741], [3.182, 1.839, 8.692], [4.781, 0.909, 9.303], [4.77, 0.901, 6.061], [1.578, 4.608, 1.277], [1.497, 4.659, 3.253], [3.182, 3.716, 4.077], [3.182, 3.776, 0.601], [1.575, 4.587, 6.746], [1.583, 4.582, 8.679], [3.182, 3.687, 9.339], [3.182, 3.674, 6.189]]}}, "second_layer": {"material": "Al0.5625Ga0.4375N", "cell": "one special quasirandom structure of 32 atoms", "unstrained_a_by_Vegards_law_A": 3.137, "mean_strain_in_plane_percent": 1.43, "strain_along_growth_axis_percent": -0.57, "mean_tensile_stress_in_plane_GPa": 6.7, "mean_bond_lengths_A": {"Al–N": 1.907, "Ga–N": 1.958}, "band_gap_eV": {"HSE06": 4.216, "HSE06 with spin–orbit coupling": 4.217}, "HSE06_valleys_above_conduction_edge_eV": {"Γ": [0.0], "U": [1.55, 1.55, 1.56], "K": [2.13], "M": [2.16, 2.17, 2.17]}, "r2SCAN_splitting_of_top_two_valence_bands_by_strain_and_the_cells_low_symmetry_eV": 0.149, "structure_before_relaxing": {"cell_A": [[6.364, 0.0, 0.0], [-3.182, 5.511, 0.0], [0.0, 0.0, 10.038]], "symbols": ["Al", "N", "Al", "N", "Ga", "N", "Al", "N", "Ga", "N", "Al", "N", "Al", "N", "Ga", "N", "Al", "N", "Ga", "N", "Al", "N", "Ga", "N", "Ga", "N", "Al", "N", "Al", "N", "Ga", "N"], "positions_A": [[0.0, 1.837, 1.255], [0.0, 1.837, 3.137], [1.591, 0.919, 3.764], [1.591, 0.919, 0.627], [0.0, 1.837, 6.274], [0.0, 1.837, 8.156], [1.591, 0.919, 8.783], [1.591, 0.919, 5.646], [-1.591, 4.593, 1.255], [-1.591, 4.593, 3.137], [0.0, 3.674, 3.764], [0.0, 3.674, 0.627], [-1.591, 4.593, 6.274], [-1.591, 4.593, 8.156], [0.0, 3.674, 8.783], [0.0, 3.674, 5.646], [3.182, 1.837, 1.255], [3.182, 1.837, 3.137], [4.773, 0.919, 3.764], [4.773, 0.919, 0.627], [3.182, 1.837, 6.274], [3.182, 1.837, 8.156], [4.773, 0.919, 8.783], [4.773, 0.919, 5.646], [1.591, 4.593, 1.255], [1.591, 4.593, 3.137], [3.182, 3.674, 3.764], [3.182, 3.674, 0.627], [1.591, 4.593, 6.274], [1.591, 4.593, 8.156], [3.182, 3.674, 8.783], [3.182, 3.674, 5.646]]}, "structure_after_relaxing": {"cell_A": [[6.364, 0.0, 0.0], [-3.182, 5.511, 0.0], [0.0, 0.0, 10.066]], "symbols": ["Al", "N", "Al", "N", "Ga", "N", "Al", "N", "Ga", "N", "Al", "N", "Al", "N", "Ga", "N", "Al", "N", "Ga", "N", "Al", "N", "Ga", "N", "Ga", "N", "Al", "N", "Al", "N", "Ga", "N"], "positions_A": [[0.008, 1.834, 1.248], [0.039, 1.856, 3.154], [1.594, 0.922, 3.758], [1.594, 0.955, 0.634], [0.009, 1.836, 6.264], [0.036, 1.815, 8.214], [1.596, 0.917, 8.791], [1.628, 0.901, 5.65], [-1.592, 4.598, 1.264], [-1.593, 4.593, 3.229], [-0.002, 3.669, 3.766], [-0.003, 3.639, 0.668], [-1.591, 4.597, 6.245], [-1.592, 4.638, 8.152], [-0.004, 3.68, 8.779], [-0.002, 3.709, 5.663], [3.175, 1.836, 1.251], [3.143, 1.86, 3.15], [4.77, 0.926, 3.756], [4.771, 0.957, 0.694], [3.175, 1.838, 6.261], [3.143, 1.815, 8.158], [4.765, 0.919, 8.789], [4.739, 0.904, 5.709], [1.593, 4.589, 1.264], [1.594, 4.55, 3.217], [3.184, 3.667, 3.775], [3.185, 3.636, 0.659], [1.592, 4.587, 6.244], [1.59, 4.594, 8.14], [3.184, 3.674, 8.77], [3.185, 3.669, 5.682]]}}, "superlattice_before_relaxing": {"cell_A": [[6.364, 0.0, 0.0], [-3.182, 5.511, 0.0], [0.0, 0.0, 31.154]], "symbols": ["In", "N", "Ga", "N", "Ga", "N", "Ga", "N", "Ga", "N", "Ga", "N", "Ga", "N", "Ga", "N", "In", "N", "Ga", "N", "Ga", "N", "Ga", "N", "Ga", "N", "In", "N", "Ga", "N", "Ga", "N", "In", "N", "Ga", "N", "Ga", "N", "Ga", "N", "In", "N", "Ga", "N", "Ga", "N", "In", "N", "Al", "N", "Al", "N", "Ga", "N", "Al", "N", "Ga", "N", "Al", "N", "Al", "N", "Ga", "N", "Al", "N", "Ga", "N", "Al", "N", "Ga", "N", "Ga", "N", "Al", "N", "Al", "N", "Ga", "N", "Al", "N", "Al", "N", "Ga", "N", "Al", "N", "Al", "N", "Ga", "N", "Ga", "N", "Al", "N"], "positions_A": [[0.0, 1.831, 1.398], [0.0, 1.836, 3.53], [1.601, 0.894, 4.103], [1.576, 0.82, 0.508], [0.0, 1.843, 6.684], [0.0, 1.848, 8.648], [1.583, 0.909, 9.303], [1.594, 0.901, 6.061], [-1.578, 4.608, 1.277], [-1.497, 4.659, 3.253], [-0.0, 3.713, 4.037], [0.0, 3.76, 0.583], [-1.575, 4.587, 6.746], [-1.583, 4.582, 8.679], [-0.0, 3.677, 9.344], [0.0, 3.688, 6.012], [3.182, 1.819, 1.348], [3.182, 1.734, 3.46], [4.763, 0.894, 4.103], [4.788, 0.82, 0.508], [3.182, 1.821, 6.741], [3.182, 1.839, 8.692], [4.781, 0.909, 9.303], [4.77, 0.901, 6.061], [1.578, 4.608, 1.277], [1.497, 4.659, 3.253], [3.182, 3.716, 4.077], [3.182, 3.776, 0.601], [1.575, 4.587, 6.746], [1.583, 4.582, 8.679], [3.182, 3.687, 9.339], [3.182, 3.674, 6.189], [0.0, 1.831, 12.101], [0.0, 1.836, 14.233], [1.601, 0.894, 14.806], [1.576, 0.82, 11.211], [-1.578, 4.608, 11.979], [-1.497, 4.659, 13.956], [-0.0, 3.713, 14.74], [0.0, 3.76, 11.286], [3.182, 1.819, 12.05], [3.182, 1.734, 14.162], [4.763, 0.894, 14.806], [4.788, 0.82, 11.211], [1.578, 4.608, 11.979], [1.497, 4.659, 13.956], [3.182, 3.716, 14.78], [3.182, 3.776, 11.304], [0.008, 1.834, 17.302], [0.039, 1.856, 19.208], [1.594, 0.922, 19.812], [1.594, 0.955, 16.688], [0.009, 1.836, 22.318], [0.036, 1.815, 24.268], [1.596, 0.917, 24.845], [1.628, 0.901, 21.704], [-1.592, 4.598, 17.318], [-1.593, 4.593, 19.283], [-0.002, 3.669, 19.82], [-0.003, 3.639, 16.721], [-1.591, 4.597, 22.299], [-1.592, 4.638, 24.206], [-0.004, 3.68, 24.833], [-0.002, 3.709, 21.717], [3.175, 1.836, 17.305], [3.143, 1.86, 19.204], [4.77, 0.926, 19.81], [4.771, 0.957, 16.748], [3.175, 1.838, 22.315], [3.143, 1.815, 24.212], [4.765, 0.919, 24.843], [4.739, 0.904, 21.763], [1.593, 4.589, 17.318], [1.594, 4.55, 19.271], [3.184, 3.667, 19.829], [3.185, 3.636, 16.713], [1.592, 4.587, 22.298], [1.59, 4.594, 24.194], [3.184, 3.674, 24.824], [3.185, 3.669, 21.736], [0.008, 1.834, 27.368], [0.039, 1.856, 29.275], [1.594, 0.922, 29.878], [1.594, 0.955, 26.755], [-1.592, 4.598, 27.384], [-1.593, 4.593, 29.349], [-0.002, 3.669, 29.886], [-0.003, 3.639, 26.788], [3.175, 1.836, 27.371], [3.143, 1.86, 29.271], [4.77, 0.926, 29.877], [4.771, 0.957, 26.815], [1.593, 4.589, 27.384], [1.594, 4.55, 29.338], [3.184, 3.667, 29.896], [3.185, 3.636, 26.779]]}, "superlattice_after_relaxing": {"cell_A": [[6.364, 0.0, 0.0], [-3.182, 5.511, 0.0], [0.0, 0.0, 31.154]], "symbols": ["In", "N", "Ga", "N", "Ga", "N", "Ga", "N", "Ga", "N", "Ga", "N", "Ga", "N", "Ga", "N", "In", "N", "Ga", "N", "Ga", "N", "Ga", "N", "Ga", "N", "In", "N", "Ga", "N", "Ga", "N", "In", "N", "Ga", "N", "Ga", "N", "Ga", "N", "In", "N", "Ga", "N", "Ga", "N", "In", "N", "Al", "N", "Al", "N", "Ga", "N", "Al", "N", "Ga", "N", "Al", "N", "Al", "N", "Ga", "N", "Al", "N", "Ga", "N", "Al", "N", "Ga", "N", "Ga", "N", "Al", "N", "Al", "N", "Ga", "N", "Al", "N", "Al", "N", "Ga", "N", "Al", "N", "Al", "N", "Ga", "N", "Ga", "N", "Al", "N"], "positions_A": [[0.01, 1.842, 1.426], [0.002, 1.838, 3.56], [1.6, 0.894, 4.12], [1.579, 0.824, 0.533], [-0.001, 1.844, 6.684], [-0.0, 1.85, 8.649], [1.583, 0.909, 9.285], [1.593, 0.901, 6.079], [-1.576, 4.612, 1.297], [-1.494, 4.661, 3.279], [-0.001, 3.714, 4.055], [-0.001, 3.764, 0.599], [-1.575, 4.587, 6.746], [-1.583, 4.582, 8.68], [0.0, 3.679, 9.328], [-0.001, 3.688, 6.03], [3.172, 1.826, 1.386], [3.18, 1.737, 3.496], [4.764, 0.894, 4.114], [4.785, 0.826, 0.592], [3.182, 1.822, 6.737], [3.182, 1.84, 8.693], [4.781, 0.908, 9.285], [4.77, 0.901, 6.075], [1.575, 4.602, 1.308], [1.495, 4.656, 3.286], [3.185, 3.72, 4.089], [3.183, 3.777, 0.63], [1.575, 4.587, 6.744], [1.583, 4.582, 8.678], [3.182, 3.688, 9.323], [3.182, 3.676, 6.203], [-0.0, 1.832, 12.064], [-0.0, 1.834, 14.198], [1.601, 0.897, 14.763], [1.576, 0.819, 11.194], [-1.577, 4.609, 11.953], [-1.493, 4.662, 13.932], [-0.0, 3.709, 14.695], [0.0, 3.763, 11.274], [3.182, 1.818, 12.013], [3.183, 1.732, 14.127], [4.764, 0.898, 14.768], [4.788, 0.818, 11.194], [1.577, 4.61, 11.955], [1.494, 4.663, 13.936], [3.183, 3.715, 14.722], [3.182, 3.779, 11.294], [0.004, 1.838, 17.296], [0.037, 1.861, 19.199], [1.591, 0.921, 19.826], [1.594, 0.941, 16.728], [0.009, 1.832, 22.335], [0.036, 1.813, 24.267], [1.598, 0.916, 24.846], [1.624, 0.901, 21.704], [-1.575, 4.592, 17.363], [-1.584, 4.589, 19.306], [-0.002, 3.664, 19.851], [-0.001, 3.645, 16.67], [-1.593, 4.596, 22.306], [-1.593, 4.64, 24.197], [-0.004, 3.681, 24.829], [-0.002, 3.705, 21.728], [3.179, 1.82, 17.339], [3.146, 1.847, 19.223], [4.774, 0.925, 19.832], [4.771, 0.943, 16.738], [3.173, 1.836, 22.318], [3.142, 1.813, 24.201], [4.763, 0.919, 24.846], [4.74, 0.903, 21.768], [1.576, 4.588, 17.357], [1.584, 4.549, 19.292], [3.183, 3.661, 19.837], [3.185, 3.635, 16.838], [1.593, 4.586, 22.308], [1.591, 4.595, 24.188], [3.184, 3.671, 24.819], [3.184, 3.667, 21.732], [0.009, 1.839, 27.356], [0.039, 1.868, 29.246], [1.587, 0.914, 29.838], [1.596, 0.957, 26.742], [-1.593, 4.594, 27.367], [-1.593, 4.588, 29.309], [-0.001, 3.681, 29.868], [-0.003, 3.639, 26.764], [3.174, 1.84, 27.37], [3.144, 1.871, 29.263], [4.779, 0.917, 29.841], [4.769, 0.959, 26.802], [1.593, 4.585, 27.367], [1.593, 4.546, 29.299], [3.184, 3.688, 29.886], [3.185, 3.633, 26.757]]}, "run_times": ["r²SCAN+rVV10 relaxation of the 32-atom cell in our DFT code (32 atoms): 26 s on 16 vCPUs (AMD EPYC).", "HSE06 levels of the 32-atom cell in our DFT code (32 atoms): 38 s on 16 vCPUs (AMD EPYC).", "r²SCAN+rVV10 relaxation of a random cell of 256 atoms in our DFT code, 6 runs (256 atoms): 182 to 248 s each on 32 vCPUs (AMD EPYC, Intel Xeon).", "HSE06 levels of a random cell of 256 atoms in our DFT code, 6 runs (256 atoms): 16 to 20 s each on one H200."]}